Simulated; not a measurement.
{"film": "amorphous InGaZnO₄", "defect": "one H in an oxygen vacancy", "method": "Plane-wave PAW DFT in VASP 6.6.1, with the potentials In_d, Ga_d_GW, Zn, O and H, at 450 eV, in a periodic amorphous cell of about 72 metal atoms, made self-consistent at the one k-point (¼, ¼, ¼). Each run begins with a rough one in PBEsol, which in a charged cell gives a BRMIX warning, as it starts from neutral atoms. Every run is a single point at a structure that r²SCAN relaxed in our DFT code, in a cell that a learned potential had quenched. A defect's structure is a minimum from a search about one site. It needn't be the lowest there, nor its charge the stable one. The cell has one defect for about 100 O, and a uniform background cancels any charge. Its O are matched to the perfect film's by the least movement, which also names any vacant site, and a distance from the defect is from the nearest of that site and its H. r²SCAN and LAK are meta-GGAs, and HSE06 is a screened hybrid. A quadrupole coupling, as NMR sees it, is C_Q = eQV_zz/h, where V_zz is the largest principal value in size of the electric field gradient at the nucleus, with the atoms at rest and no spin. η is that tensor's asymmetry, from 0 to 1, and near 1 the sign of C_Q means little. Q is 2.85783 for ²H, −25.58 for ¹⁷O, 772 for ¹¹⁵In, 107 for ⁷¹Ga and 122 for ⁶⁷Zn, in mb (Pyykkö, Mol. Phys. 116, 1328, 2018), the last good to 8%. The cores are frozen, so their polarisation is left out. The atoms described are any H, any hydroxyl's O, the nearest metal to any H on metal and, where electrons are trapped, the nearby metal or pair of metals whose spheres gain most s electrons in r²SCAN. Beside an H, those must also match the metals that hold the electrons in our DFT code. If that leaves no O or no metal, the most changed one is added, which is that within 4 Å whose 1s level the defect moves most, up or down. In, Ga and Zn count as bonded to O within 2.65, 2.35 and 2.5 Å, and to H within 2.45, 2.2 and 2.25, and H to O within 1.3.", "film's_making": "The film is modelled by 8 cubic, periodic and stoichiometric cells of 168 atoms, with no surface and no hydrogen of their own. A learned potential cooled each from a melt, at 10 K/ps from 1,900 to 700 K, at no pressure. r²SCAN relaxed the cells to zero pressure, though a cube keeps a shear stress of about 1 GPa, and aged them: it put a vacancy (neutral, and +2) or a proton at each O, or a hydride beside each metal atom, relaxed, undid that and relaxed again, and kept any form that was over 0.04 eV lower with no O–O or metal–metal bond. A wider search can still find lower ones. A sputtered or ALD film isn't made so, and its structure may differ.", "known_errors": "Against PySCF's r²SCAN with all electrons in 11 small molecules, the gradients at In, Ga and Zn were on average 10 to 12% too small with the usual potentials, and 2 to 4% with semicore ones, which free the next s and p shells. With either they were about 4% too small at O, and 3% too large at H. In four cells of amorphous InGaZnO₄, semicore potentials raised In's by 10%, Ga's by 9% and Zn's by 4%. No value here is corrected for that. In five defects' cells with the usual potentials, a cutoff of 600 eV or four k-points moved an element's in r²SCAN by under 1% on average. No larger cell was tried, and no second code has repeated a film.", "lab_check": "Against seven measured couplings of Zn, Ga and O in crystalline oxides and hydroxides, r²SCAN's median miss was 20%, which misses our bar of 15%, LAK's 20% and HSE06's 18%. r²SCAN's were 20 to 26% too small at three Ga, 43% at the one Zn, and up to 17% too large at three O. With semicore potentials, which we tried afterwards, its median miss was 18%. We found none at In or H, or in a film.", "series": "Quadrupole couplings: single H atoms in oxygen vacancies in amorphous InGaZnO₄", "cell": {"name": "cell 5, site 159", "atoms_with_no_defect": "In24 Ga24 Zn24 O96", "side_Å": 12.84, "film's_density_g/cm³": 5.84}, "charge": "−1", "hydrogen_is": "H on metal", "metals_about_the_vacant_site_in_the_perfect_film": "Ga2Zn", "atoms_within_4_Å_of_the_defect_or_described_below,_by_their_numbers_in_this_cell,_xyz_in_Å": "the vacant site: 0.14 -0.61 1.29; H 167: 0.00 0.00 0.00; Zn 48: -1.43 -0.59 1.19; Ga 38: 1.57 0.07 0.17; Ga 46: 0.33 -1.51 2.83; O 111: 2.21 -1.64 0.69; O 100: 0.29 2.57 0.85; O 101: 2.30 0.27 -1.47; O 128: -2.77 -0.26 -0.47; O 97: 2.17 -0.82 3.31; O 78: -0.94 0.15 -2.74; O 130: -2.14 1.14 1.87; O 95: 2.60 1.19 1.27; O 158: -2.42 -2.37 1.48; Zn 55: -0.59 2.21 2.55; O 160: 0.81 -3.39 2.72; Ga 35: -2.28 -0.88 -2.13; In 3: 1.37 -3.32 -0.07; O 151: -0.30 -1.59 4.62; O 157: -1.73 -2.61 -1.60; Ga 30: 2.67 0.99 3.21; Zn 68: 1.78 1.66 -2.65; Zn 59: -2.94 2.12 0.30; In 15: -0.13 3.56 -0.91; Zn 57: -1.77 1.88 -2.72; O 116: 1.24 -2.86 -2.11; O 73: -2.08 2.95 -1.21; O 145: -0.43 -4.24 0.12; O 119: 1.47 2.44 3.33; In 13: 3.76 -1.91 2.06; In 18: -1.13 -4.26 2.10; O 88: -1.09 1.41 4.48", "about_this_form": ["In r²SCAN this form's highest filled level lies over the conduction edge or within 0.3 eV of it, so in a larger cell the band may take its electrons.", "Its H is bonded as at charge +1, and metals nearby trap the two further electrons. Except in Ga-rich films with no In, such forms nearly always lie over their site's form at +1 in HSE06, even with the Fermi level at the conduction edge."], "nuclei": [{"nucleus": "²H of atom 167", "is": "an H on metal", "neighbours_(and_how_many_O_each_metal_has)": "Ga at 1.58 Å (3 O), Zn at 1.95 Å (3 O); nearest O at 2.72 and 2.75 Å", "C_Q_MHz": {"r²SCAN": 0.081, "LAK": 0.084, "HSE06": 0.082}, "η": {"r²SCAN": 0.1, "LAK": 0.1, "HSE06": 0.1}}, {"nucleus": "¹⁷O of atom 151", "is": "the most changed O within 4 Å", "neighbours_(and_how_many_O_each_metal_has)": "Ga at 1.83 Å (4 O), Ga at 1.90 Å (3 O), Zn at 1.93 Å (4 O)", "from_the_defect_Å": 3.5, "in_the_perfect_film": "Ga at 1.83 Å (4 O), Ga at 1.85 Å (4 O), Zn at 1.94 Å (4 O)", "moved_from_there_Å": 0.51, "in_the_perfect_film_in_r²SCAN": {"C_Q_MHz": 5.11, "η": 0.68}, "C_Q_MHz": {"r²SCAN": 4.08, "LAK": 3.87, "HSE06": 4.27}, "η": {"r²SCAN": 0.25, "LAK": 0.25, "HSE06": 0.25}}, {"nucleus": "⁷¹Ga of atom 38", "is": "the nearest metal to an H on metal", "neighbours": "O at 1.80, 1.88 and 1.90 Å; H at 1.58 Å; nearest metal Zn at 3.23 Å", "from_the_defect_Å": 1.58, "in_the_perfect_film": "O at 1.79, 1.85, 1.87 and 1.91 Å; nearest metal Ga at 3.02 Å", "moved_from_there_Å": 0.26, "in_the_perfect_film_in_r²SCAN": {"C_Q_MHz": 21.7, "η": 0.75}, "C_Q_MHz": {"r²SCAN": 20.4, "LAK": 20.4, "HSE06": 21.0}, "η": {"r²SCAN": 0.83, "LAK": 0.84, "HSE06": 0.83}}, {"nucleus": "⁷¹Ga of atom 46", "is": "a metal with a share of the trapped electrons", "neighbours": "O at 1.90, 1.95 and 2.03 Å; nearest metal Zn at 2.57 Å", "from_the_defect_Å": 1.79, "in_the_perfect_film": "O at 1.83, 1.85, 1.86 and 1.86 Å; nearest metal Ga at 3.02 Å", "moved_from_there_Å": 0.33, "s_electrons_gained_in_r²SCAN": 0.18, "in_the_perfect_film_in_r²SCAN": {"C_Q_MHz": -9.0, "η": 0.81}, "C_Q_MHz": {"r²SCAN": -27.2, "LAK": -29.2, "HSE06": -28.6}, "η": {"r²SCAN": 0.54, "LAK": 0.49, "HSE06": 0.52}}], "other_atoms_within_4_Å": {"columns": "the atom (and its neighbours), its distance from the defect in Å, C_Q in MHz in the perfect film in r²SCAN, the same here in r²SCAN, LAK and HSE06, and η here in r²SCAN", "rows": ["Zn 48 (3 O and 1 H, was 4 O) 1.57 24.2 18.0 18.9 18.8 0.51", "O 111 (In2Ga) 2.39 6.13 6.28 5.96 6.52 0.07", "O 100 (InGaZn) 2.72 3.11 4.12 3.82 4.29 0.74", "O 101 (InGaZn) 2.75 5.50 4.62 4.29 4.84 0.36", "O 128 (InGaZn) 2.83 3.95 3.98 3.80 4.12 0.42", "O 97 (In2Ga2) 2.87 4.55 3.30 3.23 3.29 0.50", "O 78 (GaZn2) 2.90 4.03 3.84 3.59 3.98 0.17", "O 130 (InZn3) 2.93 -2.42 -1.85 -1.81 -2.03 0.73", "O 95 (InGa3) 3.05 -2.92 3.16 3.08 3.22 0.85", "O 158 (In2GaZn) 3.12 -1.85 2.19 2.05 2.18 0.82", "Zn 55 (5 O) 3.17 22.4 22.3 23.0 22.6 0.37", "O 160 (In2Ga) 3.20 4.39 3.78 3.53 3.95 0.99", "Ga 35 (4 O) 3.24 19.0 19.9 20.0 20.7 0.24", "In 3 (4 O) 3.28 226 -223 -223 -237 0.83", "O 157 (Ga3) 3.52 5.68 5.66 5.31 5.85 0.51", "Ga 30 (4 O, was 5 O) 3.55 23.4 24.4 24.6 25.1 0.29", "Zn 68 (4 O) 3.60 24.2 26.4 26.7 26.8 0.81", "Zn 59 (4 O) 3.64 -16.1 16.7 17.2 17.4 0.98", "In 15 (5 O) 3.67 189 195 192 206 0.34", "Zn 57 (4 O) 3.75 33.4 34.2 34.8 34.5 0.72", "O 116 (In2Ga) 3.77 4.97 5.06 4.60 5.37 0.46", "O 73 (InZn2) 3.81 2.75 2.60 2.38 2.74 0.41", "O 145 (In2Zn) 3.86 3.83 3.99 3.69 4.20 0.45", "O 119 (Ga2Zn2) 3.90 -1.63 -1.57 -1.50 -1.64 0.63", "In 13 (5 O, was 6 O) 3.93 -268 226 224 237 0.70", "In 18 (6 O) 3.95 -231 -215 -214 -227 0.46", "O 88 (InGaZn2) 3.97 2.71 2.83 2.67 2.98 0.41"]}, "run_times": ["r²SCAN ground state, with core levels and field gradients, in VASP, 2 runs (168 atoms): 502 to 742 s each on 16 vCPUs (AMD EPYC).", "LAK ground state, with core levels and field gradients, in VASP (168 atoms): 973 s on 16 vCPUs (Intel Xeon).", "HSE06 ground state, with core levels and field gradients, in VASP (168 atoms): 3,558 s on 16 vCPUs (AMD EPYC)."]}